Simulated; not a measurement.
{"formula": "WN2", "space_group": "Fd-3m", "property": "lattice thermal conductivity", "of": {"temperature_K": 300}, "method": {"name": "the phonons' Boltzmann equation with three-phonon, four-phonon and isotope scattering, and wave-like tunnelling between branches, on forces from r²SCAN", "program": "The DFT code, phono3py 4.13 and FourPhonon 1.3, with our own scripts for the force constants", "known_error": "In our tests near 300 K, some in PBEsol, crystals that were too anharmonic for this method or had imaginary modes came out at 0.3 to 4 times the measured value."}, "notes": ["Wavevectors q are in the reciprocal axes of the conventional cell.", "The values leave out spin–orbit coupling."], "caution": "Some of these results are doubtful; see the notes after them.", "structure": {"origin_choice": 2, "cell": {"a": 8.504}, "sites": [["W", "8a", 0.125, 0.125, 0.125], ["N", "16c", 0, 0, 0]], "relaxed_in": "r²SCAN", "starting_structure": "a calculated one from the Materials Project"}, "values": {"conductivity_W_per_m_K": null}, "ground_state": {"method": "r²SCAN", "program": "dft", "energy_above_hull_meV_per_atom": 166, "magnetic_order": "none"}, "notes_on_the_results": {"notes": ["The conductivity isn't settled, since at 300 K the calculated widths of its phonons are on average 15.7% of their frequencies, counting none as over 100%, and we trust this perturbation theory only up to 8%. Without four-phonon scattering, whose calculated rates are unsure once they are so high, the mean width would be 9.9%. The fitted force constants give no imaginary phonon.", "The solution itself came to 2.01 W/(m K), as a mean over directions. That and the figures below may be far off, and count as no values. In our tests, crystals that were too anharmonic mostly came out at 0.4 to 0.9 times their measured conductivities, but CuI at 4 times. The force constants were fitted to the forces in 78 randomly displaced supercells, with Born charges found by perturbation theory with r²SCAN.", "The heat capacity is 1.20 MJ/(m³ K). In displacements as large as classical thermal motion's, the cubic forces are 14% of the harmonic ones. The strongest bonds set that figure, which says little of a loosely held atom. Over all the modes, most of which carry little heat, the phonons' widths are on average 15.7% of their frequencies, and would be 9.9% without four-phonon scattering. Four-phonon collisions make 46% of the scattering of those that carry the heat.", "Half of the heat is carried by phonons below 100 cm⁻¹, and nine tenths below 320, in a spectrum that reaches 1244 and whose widest gap runs from 388 to 670. Half is carried by free paths of over 1.4 nm, in modes that hold 14% of the heat capacity. Half is carried by phonons that are faster than 4.3 km/s, and half by those that live longer than 0.29 ps. These medians follow whichever modes still carry the heat, so more scattering can raise them.", "By frequency, in steps of 100 cm⁻¹ from zero, the shares of the heat are 50, 19, 19, 5, 0, 0, 0 and 5%, with 1% above 800. By branch, counted from the lowest at each wavevector, the first 6 carry 16, 31, 6, 6, 8 and 9%, and the other 12 together 25%.", "These are the 8 modes with the largest shares of the heat on this mesh of 2,197 wavevectors, each with its number of equivalent wavevectors, its frequency, speed and lifetime, and their joint share: branch 1 at q = (7/13, 3/13, 1/13), ×48, 38 cm⁻¹, 4.0 km/s, 1.4 ps, 1.1%; branch 2 at q = (11/13, 3/13, 1/13), ×48, 64 cm⁻¹, 5.3 km/s, 0.82 ps, 1.1%; branch 2 at q = (7/13, 7/13, 5/13), ×24, 33 cm⁻¹, 5.8 km/s, 1.3 ps, 1.0%; branch 2 at q = (3/13, 3/13, 1/13), ×24, 29 cm⁻¹, 4.1 km/s, 2.5 ps, 1.0%; branch 2 at q = (4/13, 4/13, 2/13), ×24, 31 cm⁻¹, 4.9 km/s, 1.7 ps, 0.9%; branch 1 at q = (11/13, 7/13, 1/13), ×48, 61 cm⁻¹, 4.3 km/s, 1.0 ps, 0.9%; branch 2 at q = (9/13, 3/13, 1/13), ×48, 61 cm⁻¹, 4.2 km/s, 1.0 ps, 0.8%; branch 2 at q = (7/13, 5/13, 5/13), ×24, 33 cm⁻¹, 5.7 km/s, 1.1 ps, 0.8%. The modes nearest Γ also stand for the longer waves that the mesh misses, so their shares, and those of the lowest frequencies, depend on the mesh. The four-phonon rates are sampled at random, so the lifetime and share of a mode that is scattered mostly that way can be far off.", "It would be 118% higher without four-phonon scattering, the same with one isotope of each element, and 6% lower by relaxation times, which treat every collision as resisting the flow. The rise without four-phonon scattering is more than those collisions' share suggests, partly since it rests on modes with little other scattering, which are sampled coarsely. Tunnelling between modes gives 28% of it, or 0.56 W/(m K), which is left out of the shares of the heat above. In grains of 100 nm, whose walls scatter every phonon, it is 1.98 W/(m K), or 99% as much. That includes 0.56 W/(m K) of tunnelling, which was calculated again with the walls' scattering added to the modes' widths. Of the heat in those grains, tunnelling aside, half is carried below 106 cm⁻¹ and nine tenths below 323, and the lowest three branches carry 52%. Tunnelling isn't calculated again for the mean values without four-phonon scattering and with one isotope of each element, but is held at 0.56 W/(m K).", "By the fitted force constants, the lowest optical mode at Γ is 60 cm⁻¹, with 100% of its kinetic energy on N; and the lowest mode of the waves that double the cell, at L, is 10 cm⁻¹, moving the atoms mostly across the wavevector, with 80% of its kinetic energy on W and 20% on N. Under 40 cm⁻¹ the fit can be off by tens of cm⁻¹, and can hide a weak instability. A mode can be low because its atoms are heavy, so these shares needn't show which atom is held most loosely.", "At 300 K its phonons are strongly damped. Heat then also shifts their frequencies, which is left out, and can change the value by a third or more. The widths and the four-phonon share may be too high, and the conductivity too low, since the crystal has stiff bonds, with phonons up to 1244 cm⁻¹, and where such bonds swing, as in a molecular ion, this method can overstate four-phonon scattering.", "In its harmonic spectrum, by frozen waves, a mode at Γ or on the zone's boundary is too soft, beside the calculation's noise, to be sure of its frequency or that it's real.", "The remaining notes are on the crystal's structure and ground state.", "The crystal's relaxation moved far from the starting structure.", "The crystal's relaxation began in space group I-42d with 6 atoms in the primitive cell, and ended within 0.03 Å of the higher symmetry of space group Fd-3m.", "Another structure of this formula, one from the Materials Project in space group P6_3/mmc, lies 59 meV per atom below the crystal.", "At its size, the gap in r²SCAN is typically 20 to 40% too narrow, by our tests, and can be under half the real one."]}, "run_times": {"this_property": ["Drawing of randomly displaced supercells: 1 s on 4 vCPUs (AMD EPYC).", "r²SCAN single point, 78 runs: from 8 s (18 atoms, 12 k-points) to 28 s (30 atoms, 9 k-points) on 4 vCPUs (AMD EPYC), summing to 24 min.", "r²SCAN single point, 4 runs: from 8 s (18 atoms, 36 k-points) to 15 s (30 atoms, 3×3×3 k-mesh) on 16 vCPUs (AMD EPYC), summing to 48 s.", "r²SCAN DFPT permittivity and Born charges with their ground state (6 atoms, 5×5×5 k-mesh, 8×8×8 k-mesh for the density and further k-points of its own for the field's response): 1.9 min on 4 vCPUs (AMD EPYC).", "phono3py and FourPhonon, phonon Boltzmann transport with three-phonon scattering and randomly sampled four-phonon processes, after a fit of force constants to given forces (6 atoms, 2,197 three-phonon q-points): 71 s on 16 vCPUs (AMD EPYC).", "Together these used 2.2 vCPU-hours."]}}